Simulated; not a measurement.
{"subject": "Segregation of Sn to the coincidence interface of Rh(111) with Ta-terminated WC-type TaN(0001)", "series": ["Guests at the coincidence interface of Rh(111) with Ta-terminated WC-type TaN(0001), in which the guest changes", "Sn at the interfaces of Rh (fcc), in which the other material or the faces that meet changes"], "method": "Plane-wave PAW r²SCAN, at a cutoff of 510 eV, with no spin–orbit coupling, zero-point energy or entropy. The periodic cell has 187 sites and one guest for every 1.00 nm² of the interface, 10.7 Å from its images. Its size is fixed, and its second interface, whose atoms are held, is 13.3 Å away across the Rh. The learned potential PET-MAD proposed forms at the interface from 27 starts. r²SCAN relaxed 7 of those forms, mostly the likeliest to be lowest. The perfect crystal, in a cell of 108 sites, was searched likewise. The starts had the guest both on sites and in holes, and an atom that it replaces goes to the perfect crystal. A guest beside a vacancy wasn't tried, and a large one may lie lower there. Nor was it tried on the sites of the TaN or inside that, where it may lie lower. Relaxations ran to 0.015 eV/Å, looser than the program's default, on 4 k-points with a Gaussian smearing of 0.25 eV. Each energy is a single point on 25 k-points, at a smearing of 0.15 eV, with a search for lower electronic states, extrapolated to no smearing. In those the program solves a few k-points and interpolates to the rest, which isn't its default, and the search's trials take a coarser mesh. The other cells' meshes are about as dense. The other methods are such single points on r²SCAN's lowest structures, scaled to their own volume of Rh: PBEsol (480 eV, lengths × 0.9943) and RPBE (480 eV, lengths × 1.0142). Neighbours are an element's atoms up to 1.25 times as far as its nearest. A Bader charge is left out where the program warned that the basins are ill-defined. A segregation energy is a form's energy less that of the guest's lowest form in the perfect crystal, so a negative one means that the interface binds it. Whether the guest would dissolve or precipitate isn't tested.", "known_errors": "In our tests on 6 cases at interfaces, twice the area moved the lowest segregation energy by 0.04 eV on average (8% of the mean size, and at most 0.11 eV), and the change in the work of separation by 0.07 eV on average (8% of the mean size, and at most 0.18 eV). Harder searches on other potentials found a form over 0.05 eV lower, in the bulk or at the interface, in none of 20 random cases, and on the faces in 4 of 20. None of those tests had a compound wire or SiO2. ", "lab_check": "Too few measurements could be compared to pass or fail our segregation energies at interfaces. Against the only one, a loosely measured enthalpy at Al's interface with Al₂O₃, r²SCAN bound the guest too weakly, by 57% of the measured size.", "clean_interface": {"method": "r²SCAN", "surface_cells_of_wire_and_partner": [16, 13], "angle_between_their_shortest_lattice_vectors_deg": 13.9, "wire_strain_percent": 0, "partner_principal_strains_percent": [1.5, 1.5], "wire_thickness_A": 13.3, "partner_thickness_A": 10.9, "wire_atoms_in_a_full_layer": 16, "wire_atoms_added_at_the_interface": 0, "wires_outer_layers": [{"atoms": 16, "spacing_from_the_partners_first_layer_A": 2.23}], "pairs_across_the_interface": {"Rh-N": {"shortest_A": 3.6}, "Rh-Ta": {"shortest_A": 2.46, "within_3.74_A": {"pairs_per_nm2": 54.0, "mean_A": 2.97}}}, "work_of_separation_J_m2": 5.8, "work_of_parting_one_layer_within_the_wire_J_m2": 3.48, "found_by": "learned potentials' searches over translations and the number of the wire's atoms, with the lowest forms relaxed in r²SCAN. The orientation and termination were chosen, and the interface was kept sharp."}, "in_the_perfect_crystal": [{"form": "in place of Rh", "r²SCAN": {"site_without_the_guest": {"neighbours": "12 Rh at a mean 2.69 Å", "Voronoi_volume_A3": 13.7}, "guest_to_neighbours_A": {"Rh": [2.73, 2.73, 2.73, 2.73, 2.73, 2.73, 2.73, 2.73, 2.73, 2.73, 2.73, 2.73]}, "guest_Voronoi_volume_A3": 14.4, "largest_move_of_the_host_A": 0.04, "guest_Bader_charge_e": 0.91}}], "at_the_interface": [{"form": "in place of Rh, 3.3 Å from the plane", "such_places_per_nm2": 3.0, "r²SCAN": {"site_without_the_guest": {"neighbours": "12 Rh at a mean 2.71 Å", "Voronoi_volume_A3": 14.1}, "guest_to_neighbours_A": {"Rh": [2.7, 2.72, 2.73, 2.73, 2.74, 2.76, 2.78, 2.79, 2.79, 2.8, 2.81, 2.82]}, "guest_Voronoi_volume_A3": 14.9, "largest_move_of_the_host_A": 0.12, "guest_Bader_charge_e": 0.8, "segregation_energy_eV": -0.25}}, {"form": "in place of Rh, 3.4 Å from the plane", "such_places_per_nm2": 3.0, "r²SCAN": {"site_without_the_guest": {"neighbours": "12 Rh at a mean 2.71 Å", "Voronoi_volume_A3": 14.0}, "guest_to_neighbours_A": {"Rh": [2.68, 2.72, 2.72, 2.72, 2.73, 2.74, 2.75, 2.77, 2.78, 2.79, 2.81, 2.87]}, "guest_Voronoi_volume_A3": 14.8, "largest_move_of_the_host_A": 0.08, "guest_Bader_charge_e": 0.83, "segregation_energy_eV": -0.17}}, {"form": "in place of Rh, 3.4 Å from the plane", "such_places_per_nm2": 3.0, "r²SCAN": {"site_without_the_guest": {"neighbours": "12 Rh at a mean 2.70 Å", "Voronoi_volume_A3": 13.9}, "guest_to_neighbours_A": {"Rh": [2.7, 2.71, 2.71, 2.71, 2.73, 2.74, 2.74, 2.75, 2.78, 2.8, 2.81, 2.9]}, "guest_Voronoi_volume_A3": 14.7, "largest_move_of_the_host_A": 0.15, "guest_Bader_charge_e": 0.83, "segregation_energy_eV": -0.11}}, {"form": "in place of Rh, 3.4 Å from the plane", "such_places_per_nm2": 3.0, "r²SCAN": {"site_without_the_guest": {"neighbours": "12 Rh at a mean 2.71 Å", "Voronoi_volume_A3": 14.0}, "guest_to_neighbours_A": {"Rh": [2.7, 2.72, 2.72, 2.73, 2.73, 2.74, 2.75, 2.77, 2.78, 2.78, 2.79, 2.83]}, "guest_Voronoi_volume_A3": 14.8, "largest_move_of_the_host_A": 0.11, "guest_Bader_charge_e": 0.83, "segregation_energy_eV": -0.1}}, {"form": "in place of Rh, 3.4 Å from the plane", "such_places_per_nm2": 1.0, "r²SCAN": {"site_without_the_guest": {"neighbours": "12 Rh at a mean 2.70 Å", "Voronoi_volume_A3": 13.9}, "guest_to_neighbours_A": {"Rh": [2.71, 2.71, 2.71, 2.73, 2.73, 2.73, 2.76, 2.76, 2.76, 2.78, 2.78, 2.78]}, "guest_Voronoi_volume_A3": 14.7, "largest_move_of_the_host_A": 0.07, "guest_Bader_charge_e": 0.84, "segregation_energy_eV": -0.1}}, {"form": "in place of Rh, 3.4 Å from the plane (the tightest site)", "such_places_per_nm2": 3.0, "r²SCAN": {"site_without_the_guest": {"neighbours": "12 Rh at a mean 2.69 Å", "Voronoi_volume_A3": 13.7}, "guest_to_neighbours_A": {"Rh": [2.66, 2.67, 2.7, 2.72, 2.73, 2.73, 2.75, 2.76, 2.76, 2.78, 2.8, 2.82]}, "guest_Voronoi_volume_A3": 14.5, "largest_move_of_the_host_A": 0.19, "guest_Bader_charge_e": 0.84, "segregation_energy_eV": 0.05}}, {"form": "in place of Rh, 1.1 Å from the plane (the roomiest site)", "such_places_per_nm2": 3.0, "r²SCAN": {"site_without_the_guest": {"neighbours": "2 Ta at a mean 2.77 Å and 9 Rh at a mean 2.71 Å", "Voronoi_volume_A3": 14.5}, "guest_to_neighbours_A": {"Rh": [2.59, 2.62, 2.64, 2.69, 2.69, 2.71, 2.75, 2.83, 2.9], "Ta": [2.76, 3.22, 3.23]}, "guest_Voronoi_volume_A3": 15.1, "largest_move_of_the_host_A": 0.15, "guest_Bader_charge_e": 0.54, "segregation_energy_eV": 0.81}}], "lowest_form": {"segregation_energy_eV": {"r²SCAN": -0.25, "PBEsol": -0.28, "RPBE": -0.28}, "agreement": "The methods agree on the sign. In r²SCAN, PBEsol and RPBE the interface binds the guest. They span 0.03 eV, or 11% of the largest."}, "cohesion": {"method": "The cell is parted between its two materials by 13 Å of vacuum, with a dipole correction, and relaxed. The change in the work of separation is the guest's energy on the faces less that in its lowest form at the interface (Rice and Wang's measure), so a positive one strengthens it and a negative one embrittles it. This is ideal brittle parting, with no plasticity, and it matters only as far as the guest gathers there. r²SCAN relaxed 3 of the potential's forms on the faces. The two materials stay joined at the cell's second interface.", "lab_check": "This sort missed its lab check, of the sign of a guest's effect on adhesion. With the guest in the lowest form that counted on either face, r²SCAN (in some cases r²SCAN+rVV10) had the right sign in 12 of 13 cases where it lowers a measured adhesion, and in 6 of 11 where it raises one (3 of 11 before we found values on oxides' faces unsound, and stopped counting them). With the guest kept on the wire's face those were 9 of 13 and 9 of 11. Most of the measurements are loose, and a bare face can be far more reactive than a real one.", "doubts": ["Some of these results are doubtful; see the notes after them."], "with_the_guest_on_the_face_of_the_wire": {"form": "in place of Rh, 0.3 Å beyond the outermost plane of the face of Rh", "r²SCAN": {"site_without_the_guest": {"neighbours": "9 Rh at a mean 2.68 Å"}, "guest_off_that_site_A": 0.34, "guest_to_neighbours_A": {"Rh": [2.76, 2.76, 2.76, 2.76, 2.76, 2.76, 2.92, 2.92, 2.92]}, "largest_move_of_the_host_A": 0.06, "guest_Bader_charge_e": 0.61, "change_in_work_function_eV": -0.07, "segregation_energy_eV": -1.45}, "change_in_work_of_separation_eV_per_guest": {"r²SCAN": -1.2, "PBEsol": -1.28, "RPBE": -1.03}}, "with_the_guest_on_the_face_of_the_other_material": {"form": "added, 2.3 Å beyond the outermost plane of the face of TaN", "r²SCAN": {"guest_to_neighbours_A": {"Ta": [2.91, 2.91, 2.92]}, "largest_move_of_the_host_A": 0.03, "change_in_work_function_eV": -0.09}}, "notes_on_the_results": {"doubts": ["In r²SCAN, on the faces, the cell without the guest is magnetic, which may be an artefact.", "The clean Rh parts more easily within itself, so this isn't where the joint would break, and its own atoms may also gain by staying on the other face."]}}, "structure": {"about": "The lowest form at the interface, relaxed in r²SCAN, in Å, from the guest outwards. The interface is normal to z.", "cell": [[10.749, 0.0, 0.0], [-5.375, 9.309, 0.0], [-5.375, 3.103, 24.189]], "atoms": "Sn 0.00 0.00 0.00; Rh -2.70 0.03 -0.12; Rh 1.33 2.36 -0.12; Rh 1.37 -2.36 -0.06; Rh 2.73 0.01 -0.06; Rh -1.34 -2.39 -0.11; Rh -0.13 1.58 2.26; Rh 0.01 -1.55 -2.31; Rh -1.39 2.42 -0.09; Rh -1.33 0.80 -2.32; Rh 1.36 0.79 -2.32; Rh -1.31 -0.97 2.29; Rh 1.37 -0.78 2.33; Rh 2.52 1.58 2.21; Rh -2.69 1.59 2.18; Rh 2.68 -1.53 -2.28; Rh -2.66 -1.53 -2.32; Rh 0.08 -3.18 2.21; Rh 0.00 3.12 -2.32; Rh -3.90 -0.81 2.14; Rh 1.21 3.90 2.01; Rh -3.98 -2.31 -0.17; Rh 2.79 -2.96 2.21; Ta 1.01 0.90 4.43; Rh -2.66 -3.22 2.01; Rh 4.03 2.30 -0.12; Rh 4.05 -2.28 -0.12; Rh -4.03 2.34 -0.11; Rh 4.07 -0.67 2.20; Rh 1.33 -3.86 -2.30; Rh -4.02 0.79 -2.30; Rh 4.03 0.77 -2.30; Rh -1.34 -3.87 -2.33; Rh 2.69 3.09 -2.33; Rh -2.69 3.12 -2.30; Rh -1.33 -0.75 -4.50; Rh 0.03 1.55 -4.50; Rh -1.40 4.02 2.14; Rh 1.35 -0.76 -4.52; Ta -1.92 0.27 4.40; Ta 0.11 -1.89 4.43; Rh -5.33 0.01 -0.10; Rh 2.67 4.61 -0.17; Rh 2.66 -4.63 -0.12; Ta -1.06 3.04 4.39; Rh -2.68 1.56 -4.48; Rh 0.01 -3.07 -4.51; Ta 2.98 -1.28 4.43; Rh 2.71 1.57 -4.51; Ta -2.78 -2.56 4.38; Rh -5.34 1.53 2.18; Rh -4.07 3.86 2.18; Rh 4.02 -3.85 -2.32; Rh 5.38 -1.54 -2.32; Ta 1.86 3.77 4.37; Rh -2.68 -3.07 -4.51; Rh 4.02 -0.77 -4.50; Rh -1.32 3.88 -4.49; Rh 2.69 -3.09 -4.49; N -0.69 1.39 5.88; Rh -4.04 -0.76 -4.49; N 1.36 -0.75 5.91; Rh 1.36 3.89 -4.51; N -1.53 -1.44 5.88; Ta -4.01 2.35 4.38; Rh 5.44 -3.02 1.98; Ta -4.90 -0.53 4.38; N 2.21 2.11 5.88; Rh -5.38 3.11 -2.29; Rh 0.01 0.01 -6.71; N -3.61 0.68 5.85; N 0.54 -3.60 5.88; Rh 5.34 -4.61 -0.17; Rh -5.40 4.62 -0.10; Rh -5.38 1.56 -4.46; Rh -1.29 2.31 -6.66; Rh -4.02 3.91 -4.46; Rh -2.73 0.01 -6.67; Rh -1.37 -2.28 -6.70; N 0.14 4.25 5.84; Rh 1.37 -2.31 -6.71; Rh 2.70 0.03 -6.71; Rh 1.40 2.37 -6.70; N 4.24 -0.04 5.88; N -2.76 3.54 5.84; N 3.42 -2.92 5.87; Ta 0.96 0.92 7.29; Ta 5.03 -3.43 4.37; Ta -3.23 5.21 4.38; Ta -1.95 0.21 7.28; Ta 0.12 -1.94 7.29; N -4.45 -2.18 5.84; Rh 5.37 -3.10 -4.51; Ta -1.11 3.07 7.27; Ta 3.02 -1.23 7.28; Rh -4.02 2.34 -6.59; Rh 0.02 -4.58 -6.66; Rh -6.81 3.77 2.14; Rh 6.72 -3.87 -2.35; Rh 4.06 2.40 -6.66; Rh 4.04 -2.35 -6.70; Ta -2.78 -2.65 7.27; Ta -6.88 1.61 4.38; Ta 1.79 3.79 7.27; Rh 5.33 -0.01 -6.66; Rh 2.74 -4.68 -6.66; N -5.66 2.84 5.84; Ta -4.01 2.35 7.26; Ta -4.85 -0.51 7.27; Ta -6.07 4.57 4.38; N 1.36 -0.75 8.71; N -0.71 1.40 8.71; N -1.54 -1.46 8.71; Rh -6.70 3.91 -4.49; Rh -1.39 0.68 -8.92; Rh 0.06 -1.52 -8.98; Rh 1.34 0.76 -8.98; N 2.20 2.12 8.71; N -3.61 0.68 8.71; Rh 0.10 3.01 -8.98; Rh 2.67 -1.49 -8.98; Ta 5.08 -3.38 7.26; Ta -3.18 5.21 7.27; Rh -2.84 -1.47 -8.99; Rh -2.64 3.00 -8.78; N 0.13 4.26 8.71; Rh -4.14 0.84 -8.78; Rh 6.70 -2.32 -6.70; Rh 5.42 -4.66 -6.70; N -2.77 3.54 8.71; Rh -1.26 -3.73 -8.98; N 3.43 -2.91 8.71; Rh 3.97 0.91 -8.92; Rh 1.50 -3.85 -8.92; Rh 2.84 3.25 -8.99; N -4.43 -2.19 8.71; Ta -6.90 1.64 7.27; Ta 0.95 0.92 10.14; Ta 0.12 -1.94 10.14; Ta -1.95 0.21 10.15; Ta -6.08 4.51 7.27; Rh 5.25 -1.54 -8.98; Ta 3.01 -1.23 10.14; Ta -1.11 3.06 10.15; Rh 4.08 -4.03 -8.99; Rh -5.26 3.22 -8.78; N -5.66 2.84 8.71; Ta -2.78 -2.66 10.15; N -6.49 -0.03 8.71; N -7.72 5.01 5.84; Ta -4.01 2.35 10.14; Ta -4.85 -0.52 10.15; Ta -0.69 1.47 -11.16; Ta 1.36 -0.75 -11.18; Ta -1.51 -1.51 -11.16; Rh 8.08 -4.60 -6.70; N -4.84 5.69 8.71; Ta 2.14 2.11 -11.16; N 1.36 -0.75 11.52; N -0.69 1.38 11.54; Ta -3.52 0.65 -11.15; N -1.54 -1.44 11.54; Ta 0.46 -3.64 -11.16; Ta -0.29 5.92 10.15; Ta -3.18 5.21 10.14; Rh 6.73 -3.86 -9.05; N 2.21 2.10 11.54; Ta 4.31 -0.08 -11.16; Ta 3.45 -2.86 -11.16; N -3.61 0.68 11.57; N 0.14 4.24 11.57; Ta -6.90 1.64 10.14; N 3.41 -2.92 11.54; N -2.77 3.54 11.57; Ta 5.01 2.77 -11.15; N -4.46 -2.19 11.57; Ta -6.08 4.51 10.15; N -7.73 4.99 8.71; Ta 2.58 -5.68 -11.15; Ta 6.38 -2.21 -11.18; N -5.67 2.84 11.57; N -6.52 -0.04 11.54; Ta 5.48 -4.99 -11.18; N -4.84 5.71 11.54; Ta -8.97 3.79 10.15; Ta 8.34 -4.37 -11.18; N -7.73 5.00 11.57"}, "run_times": ["relaxations with the learned potential PET-MAD, which propose the guest's sites, 3 runs (108 to 187 atoms): 141 to 204 s each on 16 vCPUs (AMD EPYC, Intel Xeon).", "r²SCAN relaxation, 4 runs (108 to 109 atoms): 135 to 445 s each on 8 vCPUs (AMD EPYC, Intel Xeon).", "r²SCAN single point, with a search for lower electronic states, in the DFT code, 3 runs (108 to 187 atoms): 35 to 117 s each on one H200.", "r²SCAN single point, with a search for lower electronic states, in the DFT code, 8 runs (108 to 187 atoms): 384 to 7,711 s each on 16 vCPUs (AMD EPYC, Intel Xeon, Intel Xeon Platinum 8488C).", "PBEsol stresses of the perfect crystal, for its lattice, in the DFT code (1 atoms): 6 s on 16 vCPUs (AMD EPYC).", "PBEsol single point, with a search for lower electronic states, in the DFT code (108 atoms): 341 s on 16 vCPUs (Intel Xeon).", "PBEsol single point, with a search for lower electronic states, in the DFT code, 5 runs (108 to 188 atoms): 25 to 75 s each on one H100.", "RPBE stresses of the perfect crystal, for its lattice, in the DFT code (1 atoms): 5 s on 16 vCPUs (AMD EPYC).", "RPBE single point, with a search for lower electronic states, in the DFT code (108 atoms): 359 s on 16 vCPUs (Intel Xeon).", "RPBE single point, with a search for lower electronic states, in the DFT code, 3 runs (108 to 187 atoms): 24 to 68 s each on one H200.", "r²SCAN relaxation, 2 runs (187 atoms): 17 to 68 s each on one H200.", "r²SCAN relaxation, 8 runs (187 atoms): 326 to 758 s each on 16 vCPUs (AMD EPYC, Intel Xeon).", "PBEsol single point, with a search for lower electronic states, in the DFT code, 2 runs (187 atoms): 43 to 46 s each on one H200.", "RPBE single point, with a search for lower electronic states, in the DFT code, 4 runs (187 to 188 atoms): 57 to 95 s each on one H100.", "r²SCAN relaxation, 2 runs (187 to 188 atoms): 2,082 to 2,660 s each on 32 vCPUs (Intel Xeon 6975P-C).", "r²SCAN relaxation, in which at least one calculation stopped for want of memory: 2,472 s on 32 vCPUs (Intel Xeon 6975P-C).", "r²SCAN relaxation, 2 runs (187 atoms): 82 to 126 s each on one H100.", "r²SCAN single point, with a search for lower electronic states, in the DFT code, 3 runs (187 to 188 atoms): 141 to 163 s each on one H100."]}